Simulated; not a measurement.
{"formula": "Sc4CuAg3", "space_group": "P4/mmm", "property": "electric field gradients and quadrupole couplings", "method": {"name": "r²SCAN", "program": "dft", "known_error": "In our tests on 74 crystals, 83 quadrupole couplings of various elements lay typically 10% from the measured ones, and within 25% four times in five, though small ones can be far off."}, "notes": ["The gradients are for atoms at rest. Vzz is the tensor's principal value of largest size. A coupling is the size of eQVzz/h, for the isotope's tabulated quadrupole moment Q (Stone, IAEA, INDC(NDS)-0833, 2021). A site's number counts its element's sites in the structure's order."], "values": {"sites": {"Sc1": {"Vzz_1e21_V_per_m2": 0.29, "asymmetry": 0.0, "isotope": "45Sc", "quadrupole_coupling_size_MHz": 1.55, "highest_NQR_line_MHz": 0.332}, "Sc2": {"Vzz_1e21_V_per_m2": -0.15, "asymmetry": 0.0, "isotope": "45Sc", "quadrupole_coupling_size_MHz": 0.773, "highest_NQR_line_MHz": 0.166}, "Cu": {"Vzz_1e21_V_per_m2": 0.68, "asymmetry": 0.0, "Vzz_axis": "along c", "isotope": "63Cu", "quadrupole_coupling_size_MHz": 3.6, "highest_NQR_line_MHz": 1.8}, "Ag1": {"Vzz_1e21_V_per_m2": null}, "Ag2": {"Vzz_1e21_V_per_m2": -1.0, "asymmetry": 0.0}}}, "structure": {"cell": {"a": 3.355, "c": 13.633}, "sites": [["Sc", "2g", 0, 0, 0.1143], ["Sc", "2g", 0, 0, 0.3719], ["Cu", "1c", 0.5, 0.5, 0], ["Ag", "1d", 0.5, 0.5, 0.5], ["Ag", "2h", 0.5, 0.5, 0.2437]], "relaxed_in": "r²SCAN", "starting_structure": "a calculated one from the Alexandria database"}, "ground_state": {"method": "r²SCAN", "program": "dft", "energy_above_hull_meV_per_atom": 4, "magnetic_order": "none"}, "notes_on_the_results": {"notes": ["In 10²¹ V/m², Vzz comes out as −0.02 (asymmetry 0.00) at Ag1. That isn't given as a value, since it changes much with the k-points.", "By Löwdin's projections, Cu's d orbitals hold 9.69 electrons, and dxy + dx²−y² − (dxz + dyz)/2 − dz² is −0.01, with z along the axis of Vzz. These counts move charge from anions to cations, so they compare only between sites with like neighbours, and to about 0.03 electron. A positive imbalance makes Vzz more positive, but uneven p orbitals, which aren't counted, often outweigh it.", "At Sc1, Sc2 and Ag2, a coarser mesh of k-points may change the gradient by up to a quarter, or by 0.04 × 10²¹ V/m² where it is small."]}, "run_times": {"this_property": ["r²SCAN single point with electric field gradients (8 atoms, 2,592 k-points): 12 s on 16 vCPUs (AMD EPYC).", "r²SCAN single point with electric field gradients (8 atoms, 1,176 k-points): 30 s on 4 vCPUs (AMD EPYC).", "r²SCAN single point (8 atoms, 576 k-points): 23 s on 4 vCPUs (AMD EPYC).", "Together these used 6.7 vCPU-minutes."]}}